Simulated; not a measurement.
{"formula": "Sr2PuO4", "space_group": "Pbam", "property": "magnetic ground state among collinear orders", "method": {"name": "r²SCAN", "program": "dft", "known_error": "On compounds of Ce, Yb and the actinides in our tests, it told rightly whether a magnet has a net moment or is an antiferromagnet in 29 of 41, and gave moments to 30 of 43 that have no magnetic order."}, "notes": ["The moments are spins alone, and a site's is that within a sphere whose radius is about 0.4 of its atom's shortest bond.", "A label such as O2 counts that element's sites, in the structure's order.", "The values with spin–orbit coupling rest on a further run, with no atom moved and the spins started along c. All the others leave it out. A small change in an actinide's spin doesn't show that the coupling matters little.", "A partly filled 5f shell has several states in r²SCAN, and a calculation can end in one that is up to 0.1 eV per atom above the lowest, with another gap and another ranking of the magnetic orders.", "The moments on plutonium are the spins alone, without the orbital moment, which opposes the spin and is usually as large or larger. The real moments on plutonium, and their order, may be quite different, or they may vanish.", "r²SCAN puts the filled 5f levels of plutonium too high and the empty ones too low, so the real gap may be much wider than r²SCAN's, as it was by 1.5 to 2 eV in our tests of three dioxides."], "caution": "Some of these results are doubtful; see the notes after them.", "values": {"magnetic_order": "antiferromagnetic", "kind_of_order_is_decided_in_this_method": true, "net_moment_μB_per_formula_unit": 0.0, "site_moments_μB": {"Pu": [3.51, -3.51], "O2": [0.05, -0.05]}, "with_spin_orbit": {"sizes_of_spin_moments_μB": {"Pu": 3.33}}, "without_it_on_the_same_k_points": {"sizes_of_spin_moments_μB": {"Pu": 3.51}}, "list_of_orders": [{"order": "the ground state's order (spins opposed in all of the Pu–Pu pairs at 3.60 Å, half at 5.99 Å and all at 6.11 Å)", "energy_meV_per_magnetic_atom": -2.2}, {"order": "spins opposed in all of the Pu–Pu pairs at 3.60 Å, all at 5.99 Å and none at 6.11 Å", "energy_meV_per_magnetic_atom": -2.1}, {"order": "spins opposed in all of the Pu–Pu pairs at 3.60 Å, half at 5.99 Å and none at 6.11 Å", "energy_meV_per_magnetic_atom": -2.0}, {"order": "spins opposed in all of the Pu–Pu pairs at 3.60 Å, none at 5.99 Å and none at 6.11 Å", "energy_meV_per_magnetic_atom": -1.9}, {"order": "parallel spins", "energy_meV_per_magnetic_atom": 0}]}, "structure": {"cell": {"a": 6.113, "b": 10.306, "c": 3.589}, "sites": [["Sr", "4g", 0.0639, 0.3205, 0], ["Pu", "2b", 0, 0, 0.5], ["O", "4g", 0.2243, 0.0453, 0], ["O", "4h", 0.1419, 0.8073, 0.5]], "relaxed_in": "r²SCAN", "starting_structure": "a calculated one from the Open Quantum Materials Database"}, "ground_state": {"method": "r²SCAN", "program": "dft", "energy_above_hull_meV_per_atom": 0}, "notes_on_the_results": {"notes": ["By their coarse meshes of k-points, the list's energies can be several meV off.", "Spins are opposed in all of the Pu–Pu pairs at 3.59 Å. The spins form (101) layers 1.5 Å apart, two up and two down.", "This is the lowest state found from eight collinear starts. The list's distances and energies, per Pu, are from rougher runs with fewer k-points, on the structure relaxed from parallel spins. With the two compared states relaxed and with the full k-points, this state lies 2.5 meV per Pu below parallel spins. The list leaves out further states, from +0.8 up."]}}